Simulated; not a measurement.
{"property": "segregation of a dopant, solute or vacancy to a planar fault", "host": "Pt", "host_structure": "fcc", "fault": "coherent twin boundary on (1 1 1)", "guest": "Au on a site of Pt", "series": ["Guests on sites of Pt at the coherent twin boundary on (1 1 1) in fcc Pt"], "definition": "A segregation energy is that of the cell with the guest at a site, less that with it at the reference, 9.1 Å from the fault's middle. A negative one means that the fault binds the guest.", "method": "r²SCAN, with plane waves and PAW, in a fixed periodic cell of 192 sites, in which the faults lie 18 Å apart and the guest 9.7 Å from its images. The learned potential PET-MAD, which knows no charge, relaxed 15 starts, with the guest or its neighbours pushed off each site. r²SCAN relaxed every atom, from each ideal site, keeping each start's symmetry. The plane waves faded out smoothly about a cutoff of 570 eV, with Gaussian smearing of 0.2 eV, and energies are taken to zero width. It was relaxed on 4×4×1 k-points, and its energy is on 7×7×2. The DFT code's search for lower electronic states ran on each final structure, on the coarser mesh, and included magnetic ones. PBEsol and RPBE repeated the main sites as single points on r²SCAN's structures, at 330 and 330 eV. The structures were scaled by 0.994 for PBEsol and 1.013 for RPBE, which brings the pure host to that functional's own volume. There is no spin–orbit coupling, and no vibration or temperature. Neighbours are listed out to 3.40 Å, or to 1.22 times the nearest one's distance if that is more.", "known_errors": "No segregation energy has been checked directly. The changes that they imply in an intrinsic fault's energy missed their check against four measured alloys of Cu and Ag, with 5 to 10% of solute: all fell, as measured, but the median error was 75% (8 mJ/m²), and the three of Cu fell too far. Wider or longer cells, or denser k-meshes, moved the energies of ten substitutional solutes in nonmagnetic elemental metals by 0.005 eV (5%) on average, and at most by 0.02. Larger cells weren't tried in compounds. A search with three times the starts and no symmetry changed one of 13 cases drawn at random, none of them an interstitial, by over 0.01 eV. That was Ni in TiN, by 0.06, which can leave its site in several directions. A metal's expansion is an estimate, corrected by the finer mesh's stress and a guessed stiffness, and can differ by 0.05 Å from its relaxed structure's.", "segregation_energy_on_the_site_nearest_the_fault's_middle_eV": {"r2SCAN": -0.029, "PBEsol": -0.028, "RPBE": -0.029}, "agreement": "The methods agree on the sign. They span 0.001, or 3% of their mean size.", "lowest_site_near_the_fault": {"height_ang": -2.3, "segregation_energy_eV": {"r2SCAN": -0.032, "PBEsol": -0.027, "RPBE": -0.028}}, "sites": [{"height_ang": 0.0, "segregation_energy_eV": {"r2SCAN": -0.029, "PBEsol": -0.028, "RPBE": -0.029}, "r2SCAN": {"without_the_guest": {"stacking": "hexagonal", "neighbours_ang": "6 Pt at 2.787, 6 Pt at 2.808", "bader_charge_e": -0.01}, "neighbours_ang": "6 Pt at 2.809, 6 Pt at 2.827", "move_off_the_site_ang": 0.0, "bader_charge_e": 0.03, "segregation_on_the_coarser_mesh_eV": -0.027}}, {"height_ang": -2.3, "segregation_energy_eV": {"r2SCAN": -0.032, "PBEsol": -0.027, "RPBE": -0.028}, "r2SCAN": {"without_the_guest": {"stacking": "cubic", "neighbours_ang": "9 Pt at 2.786, 3 Pt at 2.808", "bader_charge_e": 0.0}, "neighbours_ang": "6 Pt at 2.802, 3 Pt at 2.815, 3 Pt at 2.826", "move_off_the_site_ang": 0.02, "bader_charge_e": 0.04, "segregation_on_the_coarser_mesh_eV": -0.03}}, {"height_ang": -4.57, "segregation_energy_eV": {"r2SCAN": 0.008}, "r2SCAN": {"without_the_guest": {"stacking": "cubic", "neighbours_ang": "12 Pt at 2.786", "bader_charge_e": 0.0}, "neighbours_ang": "9 Pt at 2.803, 3 Pt at 2.807", "move_off_the_site_ang": 0.0, "bader_charge_e": 0.05, "segregation_on_the_coarser_mesh_eV": 0.005}}, {"height_ang": -6.85, "segregation_energy_eV": {"r2SCAN": 0.005}, "r2SCAN": {"without_the_guest": {"stacking": "cubic", "neighbours_ang": "12 Pt at 2.787", "bader_charge_e": 0.0}, "neighbours_ang": "6 Pt at 2.802, 6 Pt at 2.809", "move_off_the_site_ang": 0.0, "bader_charge_e": 0.04, "segregation_on_the_coarser_mesh_eV": 0.003}}, {"height_ang": -9.12, "role": "the reference", "stands_at_eV": 0.0, "r2SCAN": {"without_the_guest": {"stacking": "cubic", "neighbours_ang": "12 Pt at 2.787", "bader_charge_e": 0.0}, "neighbours_ang": "6 Pt at 2.802, 6 Pt at 2.810", "move_off_the_site_ang": 0.0, "bader_charge_e": 0.04}}], "change_in_the_fault's_energy_for_each_percent_of_those_sites_mJ_per_m2": {"about": "It's an estimate for dilute guests spread at random, with no segregation. One part sums the energies on the 5 atomic planes of Pt nearest the fault, and is uncertain by about 0.6, from the reference alone. The other is from the fault's own stress, as each per cent changes the lattice by +0.042%, taken as alike along all axes.", "r2SCAN": -1.0, "its_parts": {"from_the_sites": -1.9, "from_the_lattice": 0.8}}, "relaxation_volume_at_the_reference_from_the_cell's_pressure_r2SCAN_ang3": 1.9, "clean_fault_r2SCAN": {"energy_mJ_per_m2": 163, "expansion_along_the_normal_ang": 0.04, "volume_for_each_site_ang3": 15.34}, "perfect_crystal_r2SCAN": {"space_group": "Fm-3m (225)", "unstrained_cell_to_which_the_indices_refer": {"a_ang": 3.942, "b_ang": 3.942, "c_ang": 3.942, "alpha": 90.0, "beta": 90.0, "gamma": 90.0}, "bulk_modulus_at_fixed_shape_and_sites_GPa": 271}, "structures_r2SCAN": {"about": "The atoms are those nearest the guest, in Å from it, with z along the fault's normal.", "cell_ang": [[8.361, -4.827, 0.0], [0.0, 9.655, 0.0], [0.0, 0.0, 36.49]], "at_a_height_of_0.0_ang": ["Au 0.000 0.000 0.000", "Pt 1.406 2.431 0.000", "Pt 2.809 0.002 0.000", "Pt -1.403 -2.433 0.000", "Pt 1.403 -2.433 0.000", "Pt -2.809 0.002 0.000", "Pt -1.406 2.431 0.000", "Pt -1.401 0.809 -2.318", "Pt -1.401 0.809 2.318", "Pt 0.000 -1.618 -2.318", "Pt 0.000 -1.618 2.318", "Pt 1.401 0.809 -2.318", "Pt 1.401 0.809 2.318", "Pt -2.782 -1.606 -2.302", "Pt -2.782 -1.606 2.302", "Pt 2.782 -1.606 -2.302", "Pt 2.782 -1.606 2.302", "Pt 0.000 3.213 -2.302", "Pt 0.000 3.213 2.302", "Pt -4.179 -2.413 0.000", "Pt 0.000 4.825 0.000", "Pt 4.179 -2.413 0.000", "Pt -2.789 3.218 -2.306", "Pt -2.789 3.218 2.306", "Pt 1.392 -4.024 -2.306", "Pt 1.392 -4.024 2.306", "Pt -1.393 -0.804 -4.579", "Pt -1.393 -0.804 4.579", "Pt 0.000 1.608 -4.579", "Pt 0.000 1.608 4.579"], "at_the_reference": ["Au 0.000 0.000 0.000", "Pt 1.401 2.427 0.000", "Pt 2.802 0.000 0.000", "Pt -1.401 -2.427 0.000", "Pt 1.401 -2.427 0.000", "Pt -2.802 0.000 0.000", "Pt -1.401 2.427 0.000", "Pt 1.403 0.810 -2.296", "Pt -1.403 -0.810 2.296", "Pt 1.403 -0.810 2.296", "Pt 0.000 -1.620 -2.296", "Pt 0.000 1.620 2.296", "Pt -1.403 0.810 -2.296", "Pt 2.784 1.607 2.276", "Pt -2.784 -1.607 -2.276", "Pt 0.000 -3.214 2.276", "Pt 2.784 -1.607 -2.276", "Pt -2.784 1.607 2.276", "Pt 0.000 3.214 -2.276", "Pt 0.000 -4.827 0.000", "Pt 4.181 -2.414 0.000", "Pt 2.789 -3.219 2.280", "Pt 1.393 -4.024 -2.280", "Pt -1.393 4.024 2.280", "Pt -2.789 3.219 -2.280", "Pt 1.393 0.804 4.558", "Pt -1.393 -0.804 -4.558", "Pt 0.000 -1.608 4.558", "Pt 1.393 -0.804 -4.558", "Pt -1.393 0.804 4.558"]}, "run_times": ["r²SCAN relaxation of the perfect crystal, in the DFT code (1 atoms): 16 s on 8 vCPUs (AMD EPYC).", "r²SCAN relaxation of a fault, with single points of it and of the perfect crystal, in the DFT code, in which at least one calculation stopped for want of memory (16 atoms): 1,510 s on 16 vCPUs (Intel Xeon).", "a search of a guest's sites and forms on the learned potential PET-MAD (192 atoms): 93 s on 16 vCPUs (AMD EPYC).", "r²SCAN runs of the wide cell without a guest, in the DFT code (192 atoms): 169 s on 16 vCPUs (Intel Xeon).", "r²SCAN runs of the wide cell without a guest, in the DFT code (192 atoms): 38 s on one H100.", "r²SCAN relaxation and single point of a guest at one site, in the DFT code, 5 runs (192 atoms): 89 to 110 s each on one H100.", "PBEsol search for the perfect crystal's volume, in the DFT code (1 atoms): 5 s on 8 vCPUs (AMD EPYC).", "PBEsol single points on r²SCAN's structures, in the DFT code, 3 runs (192 atoms): 697 to 1,141 s each on 16 vCPUs (AMD EPYC 9755, Intel Xeon).", "RPBE search for the perfect crystal's volume, in the DFT code (1 atoms): 5 s on 8 vCPUs (AMD EPYC).", "RPBE single points on r²SCAN's structures, in the DFT code, 3 runs (192 atoms): 884 to 1,502 s each on 16 vCPUs (AMD EPYC 9755, Intel Xeon Platinum 8175M)."]}